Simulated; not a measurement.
{"formula": "Ti1.5Zr0.5S", "space_group": "Pnnm", "property": "random alloy", "of": {"alloy": "(Ti1-xZrx)2S", "x": 0.25}, "method": {"name": "r²SCAN on a special quasirandom cell of 36 atoms, at 0 K and without the entropy of mixing", "program": "The DFT code, and icet 4.0 for the arrangement", "known_error": "We have no test on such alloys, and in our tests on eight alloys of two metals, the mixing energy missed the measured or fitted one by 17 meV per atom on average, and by 48 in Cu–Au."}, "notes": ["Neither end member was found to have moments, and the cell was calculated without spin.", "Zr could take 6 kinds of site, and which it prefers wasn't sought."], "values": {"mixing_energy_meV_per_atom": 29.9, "interaction_parameter_eV_per_shared_site": 0.239, "formation_energy_eV_per_atom": -1.19, "density_g_per_cm3": 5.27, "volume_Å3_per_atom": 15.69, "volume_above_vegards_law_percent": 0.9}, "structure": {"cell": {"a": 11.637, "b": 14.418, "c": 3.367}, "sites": [[{"Ti": 0.75, "Zr": 0.25}, "4g", 0.0297, 0.1104, 0], [{"Ti": 0.75, "Zr": 0.25}, "4g", 0.0911, 0.5803, 0], [{"Ti": 0.75, "Zr": 0.25}, "4g", 0.3088, 0.7087, 0], [{"Ti": 0.75, "Zr": 0.25}, "4g", 0.3454, 0.4795, 0], [{"Ti": 0.75, "Zr": 0.25}, "4g", 0.3822, 0.9194, 0], [{"Ti": 0.75, "Zr": 0.25}, "4g", 0.4124, 0.2473, 0], ["S", "4g", 0.0658, 0.2925, 0], ["S", "4g", 0.1864, 0.8513, 0], ["S", "4g", 0.2511, 0.0891, 0]], "relaxed_in": "r²SCAN", "starting_structure": "one between the relaxed Ti2S and Zr2S, both begun in the structure of Ti2S, which is a measured one from the Crystallography Open Database"}, "ground_state": {"method": "r²SCAN", "program": "dft", "energy_above_hull_meV_per_atom": 49}, "notes_on_the_results": {"notes": ["Among measured and predicted phases the hull is of Ti2S (Pnnm), ZrTi2S (Cmcm) and ZrS (P-6m2), and lies 19 meV per atom below the end members in this structure, from which the mixing energy is taken.", "The mixing energy takes the end members on the cell's own k-points, and would be 29.8 meV per atom with them on their usual meshes. In our tests on small cells of metals, the k-points left errors of up to 4 meV per atom in the mixing energy.", "The structure is the supercell's average, in Ti2S's symmetry, and the atoms lie up to 0.25 Å from its sites. A learned potential took the relaxation's first steps, and DFT finished it.", "The formation energy is relative to ω-Ti (lower in r²SCAN than its usual form), ω-Zr (lower in r²SCAN than its usual form) and orthorhombic S₈."]}, "run_times": {"this_property": ["The learned potential PET-MAD, first guess at the structure, which DFT may not use, 2 runs (36 atoms): 10 to 19 s each on 4 vCPUs (AMD EPYC).", "r²SCAN single point (36 atoms, 16 k-points, spin-polarised): 71 s on 4 vCPUs (AMD EPYC).", "r²SCAN single point, 16 runs: from 12 s (36 atoms, 72 k-points, light settings) to 2.9 min (72 atoms, 40 k-points, spin-polarised, light settings) on 16 vCPUs, summing to 9.8 min.", "r²SCAN relaxation (36 atoms, 84 k-points, 5 steps): 34 s on 16 vCPUs (AMD EPYC).", "r²SCAN single point with band energies (36 atoms, 108 k-points, bands at 100 k-points): 50 s on 16 vCPUs (AMD EPYC).", "r²SCAN single point, 22 runs: from 12 s (36 atoms, 60 k-points, light settings) to 3.2 min (72 atoms, 45 k-points, spin-polarised, light settings) on 16 vCPUs (Intel Xeon), summing to 20 min.", "r²SCAN relaxation, 3 runs (36 atoms): from 27 s (24 k-points, 6 steps) to 2.1 min (80 k-points, 5 steps) on 16 vCPUs (Intel Xeon), summing to 3.5 min.", "r²SCAN single point with band energies (36 atoms, 84 k-points, bands at 97 k-points): 94 s on 16 vCPUs (Intel Xeon).", "The learned potential PET-MAD, relaxations of the shaken end members, with the choice of their supercell, 2 runs: 47 s (36 atoms) and 66 s (108 atoms) on 4 vCPUs (AMD EPYC).", "HSE06 single point with band energies, 2 runs (36 atoms, bands at 9 k-points): 1.9 min (32 k-points) and 2.4 min (24 k-points) on 32 vCPUs (Intel Xeon).", "icet and the learned potential PET-MAD, search for a special quasirandom structure, and its relaxation to start DFT from (36 atoms): 75 s on 4 vCPUs (AMD EPYC).", "Together these used 12 vCPU-hours.", "Its runs, timed or not, include those on its pure end members."]}}